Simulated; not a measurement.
{"formula": "NiCoSe4", "space_group": "P2/m", "property": "orbital make-up of the electronic states", "method": {"name": "r²SCAN+rVV10, with Löwdin's projections of the states", "program": "our DFT code", "known_error": "In our tests on 61 crystals, our DFT code and VASP agreed within 0.05 eV on a centre and 1 point on a share nine times in ten, but another choice of orbitals often changes a share by 10 to 60% of itself, and typically moves a centre by 0.1 eV, or by 0.3 for an early metal's d and 0.7 for a metal's p."}, "notes": ["Our DFT code projects the states on free atoms' orbitals, made orthogonal by Löwdin's method, and our own script averages over energy, so counts and shares are approximate.", "A shell's centre is the mean energy of the middle 80% of its filled states, over all its element's atoms, and its marks are the means around their 10% and 90% points. Its count includes its share of the bonds, so a formally empty shell has one too.", "Energies are from the Fermi level, and states are counted down to −12 eV, or −17 for Se 4p. A shell may have gaps between its marks, so its centre is a mean and needn't be a level. Weight in a distant band can pull a mark far out, and the centre too.", "Densities of states are of both spins, and are converged to about 5%, except beside narrow peaks and in dips. Those at the Fermi level are averaged over about 0.1 eV, so beside a steep edge they take in its tail.", "The rest of the states lies in shells that aren't named, such as most elements' outer s, or in no orbital, as between the atoms. Most metals' empty p shells aren't projected on, so their neighbours' counts and shares take in part of that weight.", "These states are calculated without spin–orbit coupling, which would split Se 4p."], "values": {"filled_shells": {"Ni 3d": {"electrons_per_atom": 8.6, "centre_eV": -2.63, "lower_mark_eV": -4.3, "upper_mark_eV": -1.4}, "Co 3d": {"electrons_per_atom": 7.7, "centre_eV": -1.76, "lower_mark_eV": -3.9, "upper_mark_eV": -0.7}, "Se 4p": {"electrons_per_atom": 4.3, "centre_eV": -3.53, "lower_mark_eV": -5.9, "upper_mark_eV": -0.8}}, "states_at_the_fermi_level_per_eV_per_atom": 0.33, "mean_states_per_eV_per_atom_in_ranges_from_the_fermi_level": {"−1.5 to 0 eV": 0.96, "−0.3 to 0 eV": 0.48, "0 to 0.3 eV": 0.28, "0 to 1.5 eV": 0.45}, "shares_at_the_fermi_level_percent": {"Se 4p": 67, "Co 3d": 19, "Ni 3d": 9, "the rest": 4}, "states_at_the_fermi_level_per_eV_per_atom_of_its_element": {"Ni 3d": 0.18, "Co 3d": 0.37, "Se 4p": 0.33}}, "structure": {"cell": {"a": 4.989, "b": 3.527, "c": 6.094, "beta": 91.57}, "sites": [["Ni", "1a", 0, 0, 0], ["Co", "1f", 0, 0.5, 0.5], ["Se", "2m", 0.2474, 0, 0.3461], ["Se", "2n", 0.2384, 0.5, 0.837]], "relaxed_in": "r²SCAN+rVV10", "starting_structure": "a calculated one from the Alexandria database"}, "ground_state": {"method": "r²SCAN+rVV10", "program": "our DFT code", "energy_above_hull_meV_per_atom": 10, "magnetic_order": "none"}, "notes_on_the_results": {"notes": ["Within 1.5 eV of the Fermi level the density of states, per eV and atom and averaged over about 0.1 eV, is highest (1.42) at −1.10 eV. Within 1.5 eV of the Fermi level it is lowest (0.24) at +0.45 eV."]}, "run_times": {"this_property": ["Our DFT code, r²SCAN+rVV10 single point with density of states (6 atoms, 420 k-points, 2,717-point k-mesh for the density of states): 22 s on 16 vCPUs (AMD EPYC)."]}}